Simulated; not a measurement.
{"fragment": "RuO2", "formula": "RuO2", "face": "Ru(10-11)", "about": "Part of a network of reactions for the thermal atomic layer deposition of Ru on itself. The slab was cut from the crystal at rev-vdW-DF2's lattice (a = 2.711, c = 4.276 Å), and is 6.5 Å thick, with its lowest 50% of atoms held. In rev-vdW-DF2 its surface energy is 10% above that of the lowest face that was tried, (0001). In rev-vdW-DF2's tests of this slab with Cl, CO and an adatom, a finer k-mesh than the energies' moved an energy of adsorption by up to 0.02 eV (1.0%), a wider cell (where the site was the same) by 0.008 eV (0.4%), and more held layers by 0.09 eV (4.8%), where the percentages are of those energies' mean size.", "method": "Plane-wave PAW DFT. rev-vdW-DF2 made the structures and vibrations, from starts that learned potentials proposed, and r²SCAN+rVV10, optB88-vdW and RPBE are single points on those structures. optB88-vdW is close kin to rev-vdW-DF2, so their agreement shows little, and RPBE has no dispersion, so it binds large fragments too weakly. A star marks what is adsorbed. Each fragment is alone in its cell on a clean face, where a film that grows is crowded and rough. Energies are electronic, with no zero-point energy unless they say so. The slab is Ru56, with its lowest 28 atoms held, in a cell of 0.93 nm² by 22.5 Å, with a dipole correction. Its k-mesh is 2×2 shifted for structures and 3×3 for energies, which are extrapolated from a Gaussian smearing of 0.2 eV. Each energy had a search for lower electronic states. rev-vdW-DF2's also tested for a magnet, and the other methods have spin only where it found one. Free molecules and solids were relaxed in rev-vdW-DF2 too, in cells and meshes of their own, and each method has one cutoff for them and the slab. Atoms count as bonded within 1.22 times the sum of their covalent radii plus 0.1 Å, and hollows of different stacking aren't told apart. Wavenumbers are with the slab held still, so by the reduced mass the stretch of a bond to one of its atoms is too low, by up to about half where that atom is much the lighter.", "search": "The learned potential PET-MAD relaxed 112 starts, which were made by docking it at random sites. It then tried 64 changes to the lowest. Another learned potential relaxed 144 more starts. DFT relaxed 5 of the proposed structures.", "known_errors": ["Against 9 binding energies of H, O and small molecules on Ru, Rh and Ir, derived from measurements, the mean absolute error was 0.33 eV (29% of the mean size) in rev-vdW-DF2, 0.49 (43%) in r²SCAN+rVV10, 0.33 (29%) in optB88-vdW and 0.29 (25%) in RPBE. In rev-vdW-DF2, all of them were too strong. RPBE's error is mostly that of NH₃ and two alkanes, which it binds too weakly or not at all. In rev-vdW-DF2, 7 differences between them of over 0.2 eV (0.61 on average) were 25% off, and 100% had the right sign. So rev-vdW-DF2 missed our pass mark (0.2 eV and 25%, with differences under 50% off and 85% right in sign). Trends between faces are barely tested. No measured case had a halogen, a precursor or a large ligand, or was on Mo or a compound.", "In all 26 whole reactions that were checked against tabulated enthalpies (of metal halides, carbonyls and RuO₄), all four methods put the way from the gaseous precursor to the film too far uphill, by a mean 1.6 to 1.9 eV a molecule (47% to 57% of the mean size). Their spread doesn't show this error, and how it's shared among the steps is unknown.", "A random 75 early fragments were searched again, about three times as hard and from another seed. In rev-vdW-DF2 that found a state over 0.1 eV lower (3% of a mean formation energy) in 6 of them, by at most 0.8 eV. The larger ones among them had had about 50 to 65 starts on PET-MAD, where later ones have 112."], "first_starts_that_became_something_else_on_PET-MAD": {"RuO* + O*": 1}, "adsorption_energy_eV": {"reaction": "RuO2(g) → RuO2*", "rev-vdW-DF2": -6.25, "r²SCAN+rVV10": -6.8, "optB88-vdW": -6.13, "RPBE": -4.76, "range": "2.04 eV, 34% of their mean size (0.67 eV without RPBE)", "signs": "agree"}, "formation_energy_eV": {"reaction": "Ru(solid) + 2 H2O(g) → RuO2* + 2 H2(g)", "rev-vdW-DF2": -0.22, "r²SCAN+rVV10": -0.3, "optB88-vdW": -0.37, "RPBE": 0.52, "range": "0.89 eV, 252% of their mean size (0.15 eV without RPBE)", "signs": "differ, but only by RPBE's"}, "desorption": {"about": "Whole, by detailed balance with an ideal gas, assuming that every collision sticks with no barrier, on 15 sites a nm². It may react sooner. The adsorbate's atoms vibrate harmonically on a rigid slab, with imaginary modes and those under 50 cm⁻¹ raised to that, which understates the entropy of what is loosely bound.", "°C": [200, 300, 400], "rev-vdW-DF2_zero_point_change_on_adsorbing_eV": 0.05, "free_energy_of_adsorption_at_10_Pa_eV": {"rev-vdW-DF2": [-4.84, -4.55, -4.27], "r²SCAN+rVV10": [-5.38, -5.1, -4.82], "optB88-vdW": [-4.71, -4.43, -4.15], "RPBE": [-3.34, -3.06, -2.78]}, "log10_rate_constant_per_s": {"rev-vdW-DF2": [-47.7, -36.2, -28.2], "r²SCAN+rVV10": [-53.5, -41.0, -32.3], "optB88-vdW": [-46.4, -35.1, -27.3], "RPBE": [-31.8, -23.1, -17.0], "range": [21.7, 17.9, 15.3], "range_without_RPBE": [7.1, 5.9, 5.0]}}, "in_rev-vdW-DF2": {"bonded": "Ru to 4 Ru; O to 2 Ru (×2)", "bonds_to_the_slab_Å": {"Ru1–Ru(s)": [2.46, 2.49, 2.55, 2.59], "O2–Ru(s)": [2.03, 2.07], "O3–Ru(s)": [2.02, 2.08]}, "own_bonds_Å": {"Ru1–O2": 1.97, "Ru1–O3": 2.0}, "bader_charge_e": -1.23, "bader_charges_e": {"Ru1": 0.53, "O2": -0.86, "O3": -0.89}, "work_function_eV": {"clean": 5.2, "with_it": 5.12}, "d_band_centre_of_the_bonded_atoms_when_clean_eV": -1.38, "largest_move_of_a_slab_atom_Å": 0.14, "wavenumbers_cm-1": "134 152 210 226 311 369 429 474 568", "poses_and_their_eV_above_it_on_the_structures_mesh": [["Ru to 4 Ru; O to 2 Ru (×2)", 0.0], ["Ru to 4 Ru; O to 1 Ru; O to 2 Ru", 0.04], ["Ru to 4 Ru; O to 2 Ru; O to 1 Ru", 0.04], ["Ru to 3 Ru; O to 2 Ru (×2)", 0.41]], "structure_Å": "Ru1 0.00 0.00 1.50; O2 -1.97 0.06 1.63; O3 1.90 -0.63 1.48; Ru(s) 1.01 -1.46 -0.21; Ru(s) 0.95 1.47 -0.27; Ru(s) -1.68 -1.34 0.13; Ru(s) -1.69 1.40 0.13; Ru(s) 3.19 0.00 0.06"}, "run_times": ["a search for a fragment's poses with the learned potential PET-MAD (59 atoms): 507 s on 16 vCPUs (Intel Xeon).", "relaxations with a learned potential, and not DFT (59 atoms): 19 s on one shared H100.", "rev-vdW-DF2 relaxation of a slab, 6 runs (56 to 59 atoms): 27 to 176 s each on 16 vCPUs (AMD EPYC, Intel Xeon).", "rev-vdW-DF2 single point on a slab, with a search for lower electronic states, 4 runs (56 to 59 atoms): 19 to 451 s each on 16 vCPUs (AMD EPYC, Intel Xeon).", "r²SCAN+rVV10 single point on a slab, with a search for lower electronic states, 2 runs (56 to 59 atoms): 134 to 347 s each on 16 vCPUs (AMD EPYC, Intel Xeon).", "optB88-vdW single point on a slab, with a search for lower electronic states, 2 runs (56 to 59 atoms): 45 to 135 s each on 16 vCPUs (AMD EPYC, Intel Xeon).", "RPBE single point on a slab, with a search for lower electronic states, 2 runs (56 to 59 atoms): 65 to 102 s each on 16 vCPUs (Intel Xeon).", "rev-vdW-DF2 force constants of an adsorbate by finite differences in the DFT code (59 atoms): 646 s on 16 vCPUs (Intel Xeon)."]}